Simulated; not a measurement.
{"formula": "Ca9CdO10", "space_group": "C2/m", "property": "point defect", "of": {"defect": "F on O's site", "site": ["O", "8j", 0.2481, 0.1006, 0.248]}, "method": {"name": "HSE06 supercell at one k-point, with the atoms held where r²SCAN left them after a search in PBEsol, and corrected for its size", "program": "VASP 6.6.1, with our DFT code for the band gap and the permittivities, and pydefect 0.10.1 for the correction"}, "notes": ["Charges from +1 to −1 were calculated, in a supercell of 60 atoms whose images lie 9.6 Å apart. There, at one mean-value k-point, away from Γ, VASP relaxed 13 defect structures with PBEsol, and then, with r²SCAN, the best at each charge that the defect held. A relaxation stops, often at its first step in the second functional, once it is predicted to gain under 4 meV more in the first or 8 meV in the second, and that gain is counted. One that runs out of steps may have up to 50 meV left. The size correction (after Kumagai and Oba) uses a static permittivity of 14.3. Of three sites it is on the one that is lowest at a charge of +1, by 0.04 and 0.05 eV in PBEsol. Its other charges were started only there, and on another site its levels may differ.", "Only the nearest neighbours are listed, so longer bonds may be left out.", "The remaining notes are on the crystal's structure and ground state.", "The gap in r²SCAN is typically 20 to 30% too narrow, by our tests."], "caution": "Some of these results are doubtful; see the notes after them.", "values": {"host_band_gap_eV": 5.09, "stable_charges": [1, -1], "further_charges_may_be_stable": true, "transition_levels": [{"charges": "+1/-1", "above_valence_band_eV": 4.45, "below_conduction_band_eV": 0.64}]}, "structure": {"cell": {"a": 5.859, "b": 16.909, "c": 5.859, "beta": 109.48}, "sites": [["Ca", "2a", 0, 0, 0], ["Ca", "4g", 0, 0.2006, 0], ["Ca", "4g", 0, 0.4008, 0], ["Ca", "4h", 0, 0.0994, 0.5], ["Ca", "4h", 0, 0.301, 0.5], ["Cd", "2d", 0, 0.5, 0.5], ["O", "4i", 0.2477, 0, 0.7522], ["O", "8j", 0.2481, 0.1006, 0.248], ["O", "8j", 0.2501, 0.1998, 0.75]], "relaxed_in": "r²SCAN", "starting_structure": "a guess, made by putting other elements into another crystal's structure, and relaxing or resizing it with learned potentials"}, "ground_state": {"method": "r²SCAN", "program": "our DFT code", "energy_above_hull_meV_per_atom": 0, "magnetic_order": "none"}, "notes_on_the_results": {"notes": ["VASP then ran HSE06 on three of the defect's structures and on the perfect cell, with the atoms held. Those are the states that were stable in r²SCAN or might become so, and the hybrid hasn't tested any other charge. The valence-band top is the perfect cell's highest level, moved by r²SCAN's step from its k-point to the true top, and the gap of 5.1 eV is HSE06's by our DFT code.", "As the Fermi level rises through the gap, the defect's charge goes from +1 to −1. (+1/−1) lies 4.45 eV above the valence-band top and 0.64 eV below the conduction-band bottom. It takes more than one electron at once, but there the charge 0 lies 0.04 eV higher, so near that a negative U isn't shown.", "Counting from the valence-band top, the study from r²SCAN's energies, in the same gap, has (+1/0) at 3.85 eV; (0/−1) unsettled at 4.96 eV. That study's energy at a charge of 0 isn't plain r²SCAN's, whose self-interaction tends to spread a carrier. The trapped electron's energy is taken from its orbital, as calculated in the same structure without that carrier. Not all of that study's levels are settled.", "At a charge of +1, it has 5 Ca at 2.39 to 2.48 Å and 1 Cd at 2.69 Å, where O had 5 Ca at 2.39 Å and 1 Cd at 2.41 Å. At a charge of −1, it has 5 Ca at 2.12 to 2.49 Å, where O had 5 Ca at 2.39 Å and 1 Cd at 2.41 Å (of which 1 Cd is now 2.80 Å away), and lies 0.5 Å off the site.", "With self-interaction taken out, the study in r²SCAN traps an electron 1.24 eV from the conduction-band bottom, at a charge of 0. Methods can differ by half an eV or more on such a carrier, even on one structure.", "HSE06 often makes so wide a gap too narrow, by a few tenths of an eV or, in the widest, by over 2 eV, so levels may lie further from one edge or both than is given, and one just inside the true gap may be missed."], "on_the_method": {"known_error": "Twenty donors' levels were 0.13 eV from measured ones on average, but the eight deeper than 0.1 eV were 0.3 off and the worst 1.2."}}, "run_times": {"this_property": ["Our DFT code, r²SCAN single point (20 atoms, 40 k-points): 22 s on 4 vCPUs (Intel Xeon).", "Our DFT code, HSE06 single point with band energies (20 atoms, 24 k-points, bands at 4 k-points): 3.2 min on 16 vCPUs (Intel Xeon).", "Our DFT code, r²SCAN single point with band energies (20 atoms, 75 k-points, bands at 4 k-points): 43 s on 4 vCPUs (Intel Xeon).", "Our DFT code, r²SCAN DFPT Γ-point phonons, permittivity and Born charges with their ground state (20 atoms, 40 k-points, further k-points of its own for the field's response): 29 s on 16 vCPUs (AMD EPYC).", "pydefect, finite-size charge corrections, 18 runs: 2 to 5 s each on 4 vCPUs (AMD EPYC), summing to 55 s.", "Its runs, timed or not, include those on the perfect crystal, and the semilocal search for the defect's structures."]}}